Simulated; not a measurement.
{"formula": "MgZn2Cr3O8", "space_group": "R-3m", "property": "orbital make-up of the electronic states", "method": {"name": "r²SCAN+U (U = 1 eV on Cr), with Löwdin's projections of the states", "program": "our DFT code", "known_error": "In our tests on eleven compounds of Cr to Ni, VASP's U, which acts on other orbitals than our DFT code's, gave the d states 1 to 9 points more of the valence edge, in one made the lowest empty state another band's, and moved the d states' centre up by up to 0.4 eV and the anion's p down by up to 0.6 in the five where those were compared, while another choice of orbitals often changes a share by 10 to 60% of itself."}, "notes": ["Our DFT code projects the states on free atoms' orbitals, made orthogonal by Löwdin's method, and our own script averages over energy, so counts and shares are approximate.", "A shell's centre is the mean energy of the middle 80% of its filled states, over all its element's atoms, and its marks are the means around their 10% and 90% points. Its count includes its share of the bonds, so a formally empty shell has one too.", "What a shell has below the lowest energy that is counted, as in the 2s bands of N, O and F, is left out, so its count can be short.", "In our tests against measurement (in arXiv:1505.05245 and arXiv:2007.11150), r²SCAN put the d states of Zn and Cd 1.6 to 3.2 eV too high.", "Energies are from the Fermi level, and states are counted down to −12 eV, or −17 for Zn 3d. A shell may have gaps between its marks, so its centre is a mean and needn't be a level. Weight in a distant band can pull a mark far out, and the centre too.", "The U lowers the filled states of the shell that it acts on and raises the empty ones, so these figures depend on its size.", "Densities of states are of both spins, and are converged to about 5%, except beside narrow peaks and in dips. Those at the Fermi level are averaged over about 0.1 eV, so beside a steep edge they take in its tail.", "The rest of the states lies in shells that aren't named, such as most elements' outer s, or in no orbital, as between the atoms. Most metals' empty p shells aren't projected on, so their neighbours' counts and shares take in part of that weight.", "The remaining notes are on the crystal's structure and ground state.", "r²SCAN+U can choose the wrong magnetic order, or give one to a crystal that really has none."], "caution": "The crystal's structure or ground state is in some doubt; see the notes after the results.", "values": {"filled_shells": {"Zn 3d": {"electrons_per_atom": 9.9, "centre_eV": -5.19, "lower_mark_eV": -6.2, "upper_mark_eV": -2.9}, "Cr 3d": {"electrons_per_atom": 4.0, "centre_eV": -2.61, "lower_mark_eV": -5.8, "upper_mark_eV": -0.4}, "O 2p": {"electrons_per_atom": 5.1, "centre_eV": -3.67, "lower_mark_eV": -6.1, "upper_mark_eV": -1.5}}, "states_at_the_fermi_level_per_eV_per_atom": 0.15, "mean_states_per_eV_per_atom_in_ranges_from_the_fermi_level": {"−1.5 to 0 eV": 0.42, "−0.3 to 0 eV": 0.35, "0 to 0.3 eV": 0.17, "0 to 1.5 eV": 0.048}, "shares_at_the_fermi_level_percent": {"Cr 3d": 60, "O 2p": 33, "Zn 3d": 2, "the rest": 6}, "states_at_the_fermi_level_per_eV_per_atom_of_its_element": {"Zn 3d": 0.017, "Cr 3d": 0.42, "O 2p": 0.085}}, "structure": {"cell": {"a": 5.89, "c": 14.355}, "sites": [["Mg", "3a", 0, 0, 0], ["Zn", "6c", 0, 0, 0.3793], ["Cr", "9d", 0.5, 0, 0.5], ["O", "6c", 0, 0, 0.2403], ["O", "18h", 0.1531, 0.8469, 0.0922]], "relaxed_in": "r²SCAN+U (U = 1 eV on Cr)", "starting_structure": "a guess, made by putting other elements into another crystal's structure, and relaxing or resizing it with learned potentials"}, "ground_state": {"method": "r²SCAN+U", "program": "our DFT code", "energy_above_hull_meV_per_atom": 9, "magnetic_order": "ferromagnetic"}, "notes_on_the_results": {"notes": ["Within 1.5 eV of the Fermi level the density of states, per eV and atom and averaged over about 0.1 eV, is highest (0.75) at −0.70 eV. It stays above half of that from −1.08 to −0.18 eV. Within 1.5 eV of the Fermi level it is lowest (0.000) at the upper end of that range.", "The remaining notes are on the crystal's structure and ground state.", "The electrons with a U may settle in several states, and this is the lowest that a search found in this cell.", "The crystal comes out as a metal with its U, which suits insulators: a U favours moments, and an order of charges or orbitals that would open a gap can be missed."]}, "run_times": {"this_property": ["Our DFT code, r²SCAN+U single point with density of states (14 atoms, 8×8×8 k-mesh, 14×14×14 k-mesh for the density of states, spin-polarised): 56 s on 16 vCPUs (AMD EPYC)."]}}